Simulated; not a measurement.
{"step": "CH3C(CH3)NC(CH3)NC(CH2)CH2* + O* → CH3C(CH2)NC(CH3)NC(CH2)CH2* + OH*", "face": "Cu(111)", "about": "Part of a network of reactions for the thermal atomic layer deposition of Cu on itself. The slab was cut from the crystal at rev-vdW-DF2's lattice (a = 3.608 Å), and is 6.2 Å thick, with its lowest 50% of atoms held. In rev-vdW-DF2's tests of this slab with Cl, CO and an adatom, a finer k-mesh than the energies' moved an energy of adsorption by up to 0.02 eV (1.4%), a wider cell (where the site was the same) by 0.03 eV (2.2%), and more held layers by 0.04 eV (3.0%), where the percentages are of those energies' mean size.", "method": "Plane-wave PAW DFT in our DFT code. rev-vdW-DF2 made the structures and vibrations, from starts that learned potentials proposed, and r²SCAN+rVV10, optB88-vdW and RPBE are single points on those structures. optB88-vdW is close kin to rev-vdW-DF2, so their agreement shows little, and RPBE has no dispersion, so it binds large fragments too weakly. A star marks what is adsorbed. Each fragment is alone in its cell on a clean face, where a film that grows is crowded and rough. Energies are electronic, with no zero-point energy unless they say so. The slab is Cu100, with its lowest 50 atoms held, in a cell of 1.41 nm² by 25 Å, with a dipole correction. Its k-mesh is 2×2 shifted for structures and 3×3 shifted for energies, which are extrapolated from a Gaussian smearing of 0.2 eV. Each energy had a search for lower electronic states. rev-vdW-DF2's also tested for a magnet, and the other methods have spin only where it found one. Wavenumbers are with the slab held still, so by the reduced mass the stretch of a bond to one of its atoms is too low, by up to about half where that atom is much the lighter. Reactants and products are each at their lowest found, and apart, from runs that aren't among those timed here. Atoms count as bonded within 1.22 times the sum of their covalent radii plus 0.1 Å, and hollows of different stacking aren't told apart.", "search": "The learned potential PET-MAD began 18 scans and 40 guesses with the bonds half made, and refined the lowest, which it also tried at 24 other places. Another learned potential climbed from 32 copies of the lowest tops. DFT tried 3 of the lowest paths, and a lower one may exist. Moves between sites and conformers are taken to be faster than the step. One calculator jumped between all these structures, which is the likely cause of any warning on its trajectory's energy.", "known_errors": ["Against 15 barriers of small molecules on Ru, Rh, Ir and NiAl, derived from measurements (three are those of functionals that match molecular beams, one of them RPBE), the mean absolute error was 0.41 eV (46% of the mean size) in rev-vdW-DF2, 0.50 (55%) in r²SCAN+rVV10, 0.35 (39%) in optB88-vdW and 0.16 (18%) in RPBE. On average rev-vdW-DF2 put the 7 from the gas 0.56 eV (77%) too low, the 5 splittings on the surface 0.29 eV (31%) too low and the 3 recombinations 0.28 eV (22%) too high. In rev-vdW-DF2, 29 differences between them of over 0.2 eV (0.87 on average) were 58% off, and 86% had the right sign. So rev-vdW-DF2 missed our pass mark (0.2 eV and 25%, with differences under 50% off and 85% right in sign). RPBE met it. Trends between faces are barely tested. No measured case had a halogen, a precursor or a large ligand, or was on Mo or a silicide.", "A random 162 steps were searched again on PET-MAD alone, about three times as hard and from another seed. In rev-vdW-DF2 its top was over 0.1 eV lower (about 14% of a typical barrier) in 24, and that much higher in 11. Only 10 of the lower ones were converged saddles that lead to the products, and those were at most 0.5 eV lower.", "As a test of the program alone, VASP made r²SCAN+rVV10 single points on the same structures for 1099 steps of smaller fragments without spin. Its barriers differed from our DFT code's by a mean 0.004 eV (0.6% of their mean size), and by at most 0.03."], "outcome": "The top is a saddle that was converged on DFT's forces, with a negative curvature along its mode. DFT relaxations from its two sides gave the structures before and after it. Those could stop at 0.05 eV/Å, so either may be a shelf and no true minimum.", "top_above_the_reactants_eV": {"rev-vdW-DF2": 0.2, "r²SCAN+rVV10": 0.16, "optB88-vdW": 0.24, "RPBE": 0.55, "range": "0.39 eV, 136% of their mean size (0.08 eV without RPBE)"}, "reaction_energy_eV": {"rev-vdW-DF2": -0.5, "r²SCAN+rVV10": -0.7, "optB88-vdW": -0.44, "RPBE": -0.02, "range": "0.68 eV, 164% of their mean size (0.26 eV without RPBE)", "signs": "too near zero to tell"}, "rates": {"about": "By transition-state theory, at kT/h over the highest in free energy of the top and the two sides, with no tunnelling, diffusion or count of equivalent paths. Where two fragments meet, a constant is per site, and is to be multiplied by both coverages. The adsorbate's atoms vibrate harmonically on a rigid slab, with imaginary modes and those under 50 cm⁻¹ raised to that, which understates the entropy of what is loosely bound.", "°C": [200, 300, 400], "forward": {"rev-vdW-DF2_zero_point_change_to_the_top_eV": -0.12, "rev-vdW-DF2_prefactor_over_the_top_at_300_°C_per_s": "3.6e+11", "log10_rate_constant_per_s": {"rev-vdW-DF2": [10.7, 10.9, 11.0], "r²SCAN+rVV10": [11.1, 11.2, 11.2], "optB88-vdW": [10.2, 10.4, 10.6], "RPBE": [6.9, 7.7, 8.3], "range": [4.2, 3.5, 2.9], "range_without_RPBE": [0.9, 0.8, 0.6]}}, "backward": {"rev-vdW-DF2_zero_point_change_to_the_top_eV": -0.09, "rev-vdW-DF2_prefactor_over_the_top_at_300_°C_per_s": "2.7e+12", "log10_rate_constant_per_s": {"rev-vdW-DF2": [6.0, 7.1, 7.9], "r²SCAN+rVV10": [4.3, 5.7, 6.7], "optB88-vdW": [6.1, 7.2, 7.9], "RPBE": [7.3, 8.2, 8.8], "range": [3.0, 2.5, 2.1], "range_without_RPBE": [1.8, 1.5, 1.2]}}}, "in_rev-vdW-DF2": {"apart": {"CH3C(CH3)NC(CH3)NC(CH2)CH2*": "C to 1 Cu (×2); N to 1 Cu", "O*": "O to 3 Cu", "CH3C(CH2)NC(CH3)NC(CH2)CH2*": "C to 1 Cu (×3); N to 1 Cu (×2)", "OH*": "O to 3 Cu"}, "along_the_path": {"before": {"eV_against_the_top_on_the_structures_mesh": -0.27, "parting_C20–H22_Å": 1.11, "forming_H22–O24_Å": 2.16, "bonded": "C to 1 Cu (×2); N to 1 Cu; O to 3 Cu"}, "top": {"eV_against_the_top_on_the_structures_mesh": 0.0, "parting_C20–H22_Å": 1.25, "forming_H22–O24_Å": 1.4, "bonded": "C to 1 Cu (×2); N to 1 Cu (×2); O to 3 Cu"}, "after": {"eV_against_the_top_on_the_structures_mesh": -0.61, "parting_C20–H22_Å": 2.04, "forming_H22–O24_Å": 0.99, "bonded": "C to 1 Cu (×2); N to 1 Cu (×2); O to 3 Cu"}}, "at_the_top": {"bonds_to_the_slab_Å": {"C1–Cu(s)": [2.08], "C5–Cu(s)": [2.17], "N8–Cu(s)": [1.96], "N14–Cu(s)": [2.21], "O24–Cu(s)": [1.93, 1.94, 1.95]}, "own_bonds_Å": {"C1–C4": 1.44, "C4–C5": 1.4, "C4–N8": 1.42, "N8–C9": 1.32, "C9–C10": 1.51, "C9–N14": 1.35, "N14–C15": 1.34, "C15–C16": 1.5, "C15–C20": 1.43, "C20–H22": 1.25}, "bader_charge_e": -1.25, "bader_charges_e": {"C1": -0.16, "C4": 0.29, "C5": -0.15, "N8": -1.17, "C9": 1.05, "C10": 0.03, "N14": -1.19, "C15": 0.52, "C16": 0.0, "C20": -0.13, "O24": -1.02}, "work_function_eV": {"clean": 5.04, "with_it": 3.78}, "d_band_centre_of_the_bonded_atoms_when_clean_eV": -2.45, "largest_move_of_a_slab_atom_Å": 0.19, "wavenumbers_cm-1": "707i 55 62 84 93 117 133 147 167 189 190 225 257 278 291 314 325 350 403 432 469 492 529 556 565 572 643 671 725 764 774 802 833 868 926 934 965 985 990 1007 1025 1055 1077 1249 1280 1288 1311 1317 1334 1351 1356 1397 1405 1417 1421 1427 1435 1447 1513 1537 2901 2955 2959 2999 3002 3005 3018 3036 3045 3079 3085 3123", "structure_Å": "C1 0.00 0.00 2.14; H2 -0.09 -1.01 2.54; H3 -0.79 0.68 2.48; C4 1.33 0.55 2.16; C5 2.51 -0.20 2.27; H6 3.45 0.32 2.47; H7 2.45 -1.24 2.60; N8 1.43 1.94 1.87; C9 1.86 2.84 2.74; C10 2.10 2.45 4.18; H11 3.13 2.09 4.32; H12 1.43 1.64 4.47; H13 1.95 3.31 4.84; N14 1.91 4.13 2.34; C15 2.51 5.11 3.03; C16 1.80 6.42 3.11; H17 1.34 6.50 4.12; H18 0.98 6.49 2.37; H19 2.48 7.28 2.99; C20 3.85 5.03 3.52; H21 4.28 4.03 3.66; H22 4.42 5.46 2.49; H23 4.11 5.75 4.31; O24 4.85 5.82 1.21; Cu(s) -0.33 -0.09 0.09; Cu(s) 2.35 -0.14 0.10; Cu(s) 0.97 2.22 -0.01; Cu(s) 2.19 4.41 0.16; Cu(s) 4.82 4.27 0.05; Cu(s) 3.50 6.63 0.06; Cu(s) 6.19 6.61 0.07"}}, "notes": ["Whatever has over nine atoms other than H is in a wider cell than the rest. Each energy is taken against its own cell's clean slab."], "run_times": ["a search for a fragment's poses with the learned potential PET-MAD (123 atoms): 1,702 s on 16 vCPUs (AMD EPYC).", "a search for a step's saddles with the learned potential PET-MAD (124 atoms): 1,791 s on 16 vCPUs (Intel Xeon).", "rev-vdW-DF2 search for a saddle and its ends in our DFT code, with the learned potential PET-MAD choosing the steps (124 atoms): 4,131 s on 16 vCPUs (Intel Xeon).", "rev-vdW-DF2 relaxation of a slab in our DFT code (100 atoms): 52 s on 16 vCPUs (AMD EPYC).", "rev-vdW-DF2 single point on a slab in our DFT code, with a search for lower electronic states, 3 runs (100 to 124 atoms): 39 to 812 s each on 16 vCPUs (AMD EPYC, Intel Xeon).", "r²SCAN+rVV10 single point on a slab in our DFT code, with a search for lower electronic states, 2 runs (100 to 124 atoms): 264 to 279 s each on 16 vCPUs (AMD EPYC).", "optB88-vdW single point on a slab in our DFT code, with a search for lower electronic states, 2 runs (100 to 124 atoms): 151 to 194 s each on 16 vCPUs (Intel Xeon).", "RPBE single point on a slab in our DFT code, with a search for lower electronic states, 2 runs (100 to 124 atoms): 118 to 188 s each on 16 vCPUs (Intel Xeon).", "searches for saddles and their ends with a learned potential, and not DFT (124 atoms): 28 s on one shared H100.", "rev-vdW-DF2 force constants of an adsorbate by finite differences in our DFT code, 4 runs (124 atoms): 1,110 to 2,415 s each on 16 vCPUs (AMD EPYC, Intel Xeon)."]}